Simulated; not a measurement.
{"formula": "Na3Ca3GaP4", "space_group": "P6_3mc", "property": "refractive index and optical absorption", "method": {"name": "r²SCAN by independent particles, moved to HSE06's gap, without excitons, local fields, phonons or spin–orbit coupling", "program": "dft", "known_error": "In our tests on 54 crystals with direct gaps over 1.2 eV, it missed the refractive index measured below the gap by 3% on average, while Abbe numbers were about a quarter too high, and absorption near the edge was often only half the measured."}, "notes": ["The onsets share the error of HSE06's gap. In our tests on 150 semiconductors to which it gave 1 to 4 eV, HSE06 missed the measured gap by 0.3 eV on average, and was up to about 1 eV too narrow in ionic ones.", "The remaining notes are on the crystal's structure and ground state.", "The gap in r²SCAN is typically 20 to 30% too narrow, by our tests."], "caution": "Some of these results are doubtful; see the notes after them.", "structure": {"cell": {"a": 9.15, "c": 7.017}, "sites": [["Na", "6c", 0.1364, 0.8636, 0], ["Ca", "6c", 0.4757, 0.5243, 0.3272], ["Ga", "2b", "1/3", "2/3", 0.7064], ["P", "2b", "1/3", "2/3", 0.0551], ["P", "6c", 0.1913, 0.8087, 0.5998]], "relaxed_in": "r²SCAN", "starting_structure": "a measured one from the Crystallography Open Database"}, "values": {"refractive_index_at_long_wavelengths": 2.63, "electronic_permittivity": 6.91, "refractive_index_at_589_nm": 2.94, "refractive_index_at_589_nm_by_polarisation": {"across c": 2.93, "along c": 2.97}, "birefringence_at_long_wavelengths": 0.038, "birefringence_at_589_nm": 0.039, "abbe_number": null, "onset_of_direct_absorption_at_1_per_μm_eV": 1.81, "onset_above_band_gap_eV": 0.31, "onset_of_direct_absorption_at_10_per_μm_eV": 2.94, "direct_absorption_at_589_nm_per_μm": 1.6, "efficiency_of_an_ideal_solar_cell_0.5_μm_thick_by_direct_absorption_percent": 22.6}, "ground_state": {"method": "r²SCAN", "program": "dft", "energy_above_hull_meV_per_atom": 0, "magnetic_order": "none"}, "notes_on_the_results": {"notes": ["Every transition is moved up by 0.36 eV, which makes the least direct gap 1.50 eV, as in HSE06. That is also its band gap.", "The transition across r²SCAN's least direct gap, at Γ, is weak: its Kane energy 2|p|²/m is 0.68 eV, as a mean over polarisations (0.00 across c and 2.0 along c). The first transition at that point whose mean Kane energy is 1 eV or more lies 1.13 eV higher.", "Direct absorption that is under 1 per μm, but can still matter in a thick piece, begins at the least direct gap of 1.50 eV.", "Some polarisation reaches 1 per μm at 1.54 eV, and at 2.58 eV all of them do, a spread of 1.04 eV. By axis, it is first reached at 2.58 eV across c and 1.54 eV along c.", "Up to 9 eV, the mean ε₂, smoothed, has a peak of 12 at 4.5 eV.", "Light of 589 nm lies above the direct gap, so the index there is the real part of a complex one, which we haven't tested and which can change fast with the wavelength. The mean index rises by 0.3255 from 656 to 486 nm, for an Abbe number of 6.0, which doesn't count, since the crystal absorbs at or near those wavelengths.", "Sunlight (AM1.5G) offers 29.0 mA/cm² above the band gap of 1.50 eV, of which a film 500 nm thick on a mirror, with no reflection at its front, absorbs 20.6. With only the radiative loss of a perfect absorber with that gap, a film's efficiency would be 22.6%."]}, "run_times": {"this_property": ["HSE06 single point with band energies (22 atoms, 36 k-points, bands at 1 k-point): 52 s on 16 vCPUs (AMD EPYC).", "r²SCAN single point with independent-particle optics, 2 runs (22 atoms, 36 k-points): 36 s (1 k-point for the optics, 62 empty bands) and 14 min (125 empty bands) on 4 vCPUs (AMD EPYC).", "Together these used 72 vCPU-minutes."]}}